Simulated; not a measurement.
{"formula": "Ag3AuF12", "space_group": "P-1", "property": "surface energy and work function", "of": {"face": "(0 0 1)", "terminations": ["F, with F at 0.85 Å and F at 0.95 Å beneath it as cut", "F, with F at 1.39 Å and F at 1.48 Å beneath it as cut"]}, "method": {"name": "r²SCAN on a slab", "program": "dft", "known_error": "In our r²SCAN tests on four faces of Fe and Ni, work functions were 0.25 to 1.0 eV too low, and Fe's mean surface energy matched measurement; other magnets' are untested."}, "notes": ["The slab was started in the crystal's magnetic order, and no other was tried at the face.", "The surface stress is rough: in our test on one face of a metal, it went from 0.8 to 1.9 N/m with the mesh and the thickness.", "The moments are sizes, for each element's outermost atoms, however deep those lie. Each is within a sphere whose radius is about 0.4 of its atom's shortest bond, so a change in that bond at the face changes the value by that alone.", "The cut breaks 3.3 Ag–F (2.05 Å) bonds per nm², besides 3.3 Ag–F (2.58 Å) contacts, for the two new faces together.", "The slab's two sides differ, so its energy and stress are their means, and any pair of numbers is in the order of the terminations.", "The slab is bare and stoichiometric. A learned potential (PET-OMat) chose its cut and starting positions, from which r²SCAN relaxed it, with its middle held. A reconstruction may have been missed, and no other thickness was tried.", "The values leave out spin–orbit coupling.", "The remaining notes are on the crystal's structure and ground state.", "Without a U, r²SCAN can turn an insulating oxide or halide with moments into a metal.", "r²SCAN can give a metal moments that are too large, or that the real one lacks, and can choose the wrong order."], "caution": "Some of these results are doubtful; see the notes after them.", "values": {"mean_surface_energy_J_per_m2": 0.27, "work_function_eV": [8.59, 8.79], "mean_tensile_surface_stress_averaged_over_directions_N_per_m": 0.3, "outer_atoms_move_out_from_slab_middle_A": [{"F": 0.31}, {"F": -0.21}], "moment_within_spheres_of_topmost_atoms_μB": [{"Ag": 0.01}, {"Ag": 0.01}], "their_moment_within_spheres_in_the_crystal_μB": [{"Ag": 0.35}, {"Ag": {"least": 0, "greatest": 0.38}}]}, "structure": {"cell": {"a": 5.248, "b": 5.722, "c": 7.834, "alpha": 79.6, "beta": 85.96, "gamma": 87.26}, "sites": [["Ag", "1a", 0, 0, 0], ["Ag", "1b", 0, 0, 0.5], ["Ag", "1e", 0.5, 0.5, 0], ["Au", "1h", 0.5, 0.5, 0.5], ["F", "2i", 0.1063, 0.0031, 0.746], ["F", "2i", 0.1812, 0.6596, 0.0733], ["F", "2i", 0.2272, 0.3475, 0.4152], ["F", "2i", 0.3428, 0.1962, 0.0611], ["F", "2i", 0.2936, 0.5211, 0.7079], ["F", "2i", 0.3629, 0.8093, 0.4026]], "relaxed_in": "r²SCAN", "starting_structure": "a guess, made by putting other elements into another crystal's structure, and relaxing or resizing it with learned potentials", "slab": {"atoms": 32, "thickness_A": 15.4, "surface_cell": {"a": 5.25, "b": 5.72, "gamma": 87.3}}}, "ground_state": {"method": "r²SCAN", "program": "dft", "energy_above_hull_meV_per_atom": 0, "magnetic_order": "ferrimagnetic", "kind_of_order_is_decided_in_this_method": false}, "notes_on_the_results": {"notes": ["The atoms of so soft a crystal can stay where the learned potential left them, with forces under the limit, so the outer atoms' moves are unsure.", "Another cut of this face gives 0.3 J/m², as the mean of its two sides."]}, "run_times": {"this_property": ["The learned potential PET-OMat, first guess at the structure, which DFT may not use (16 atoms): 12 s on 4 vCPUs (AMD EPYC).", "The learned potential PET-OMat, screening and relaxations of candidate slabs, 4 runs: from 2.5 min (at most 96 atoms, 1 face) to 12 min (at most 96 atoms, 14 faces) on 16 vCPUs (AMD EPYC), summing to 22 min.", "r²SCAN relaxation in a fixed cell, 7 runs (spin-polarised, cell with vacuum): from 2.9 min (32 atoms, 35 k-points, 8 steps) to 15 min (64 atoms, 28 k-points, 9 steps) on 16 vCPUs (AMD EPYC), summing to 41 min.", "r²SCAN single point, 11 runs (spin-polarised): from 80 s (16 atoms, 882 k-points) to 6.4 min (64 atoms, 55 k-points, cell with vacuum) on 16 vCPUs, summing to 39 min.", "r²SCAN single point with band energies, 2 runs (spin-polarised, cell with vacuum): 3.7 min (32 atoms, 77 k-points, bands at 29 k-points) and 7.4 min (64 atoms, 36 k-points, bands at 14 k-points) on 16 vCPUs (AMD EPYC).", "Together these used 30 vCPU-hours.", "These runs were for 6 cuts of its faces together."]}}